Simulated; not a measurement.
{"formula": "Y4GaBi", "space_group": "C2/c", "property": "magnetic ground state among collinear orders", "method": {"name": "r²SCAN", "program": "dft", "known_error": "On metals with no moment on V to Ni or in an f shell in our tests, it told rightly whether a magnet has a net moment or is an antiferromagnet in 4 of 7, gave moments to 7 of 18 that have no magnetic order, and made weak magnets' moments several times too large. Its competing phases and elements may have used any of our builds. Put on one zero, their energies agreed within 0.13 meV per atom in nine of ten, but about one magnetic run in fifty ended in another state."}, "notes": ["The moments are spins alone, and a site's is that within a sphere whose radius is about 0.4 of its atom's shortest bond.", "A label such as Y1 counts that element's sites, in the structure's order.", "The values with spin–orbit coupling rest on a further run, with no atom moved and the spins started along c. All the others leave it out.", "The polarisation is averaged over about 0.1 eV.", "r²SCAN can give a metal moments that are too large, or that the real one lacks, and can choose the wrong order."], "caution": "Some of these results are doubtful; see the notes after them.", "values": {"magnetic_order": "ferromagnetic", "kind_of_order_is_decided_in_this_method": true, "net_moment_μB_per_formula_unit": 2.72, "magnetisation_T": 0.18, "site_moments_μB": {"Y1": 0.28, "Y2": 0.3, "Ga": -0.06, "Bi": -0.05}, "spin_polarisation_at_fermi_level_percent": 34, "with_spin_orbit": {"sizes_of_spin_moments_μB": {"Y": 0.3}, "net_spin_moment_μB_per_formula_unit": 2.81}, "without_it_on_the_same_k_points": {"sizes_of_spin_moments_μB": {"Y": 0.3}, "net_spin_moment_μB_per_formula_unit": 2.79}, "list_of_orders": [{"order": "parallel spins", "energy_meV_per_magnetic_atom": 0}, {"order": "spins opposed in all of the Y1–Y2 pairs at 3.66 Å (0.2 μB on only half of the Y)", "energy_meV_per_magnetic_atom": 13.7}, {"order": "no moments", "energy_meV_per_magnetic_atom": 34}]}, "structure": {"cell": {"a": 8.889, "b": 13.608, "c": 6.246, "beta": 114}, "sites": [["Y", "8f", 0.1062, 0.1801, 0.065], ["Y", "8f", 0.2101, 0.4182, 0.339], ["Ga", "4e", 0, 0.9998, 0.25], ["Bi", "4e", 0, 0.6184, 0.25]], "relaxed_in": "r²SCAN", "starting_structure": "a calculated one from the Alexandria database"}, "ground_state": {"method": "r²SCAN", "program": "dft", "energy_above_hull_meV_per_atom": 85}, "notes_on_the_results": {"notes": ["By their coarse meshes of k-points, the list's energies can be several meV off.", "This is the lowest state found from 18 collinear starts. The list's distances and energies, per Y, are from rougher runs with fewer k-points, on the structure relaxed from parallel spins. With the two compared states relaxed and with the full k-points, the best other state lies 11.0 meV per Y higher."]}}